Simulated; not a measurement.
{"formula": "MgPd2Sb", "space_group": "Fm-3m", "property": "dilute substitutional solute", "of": {"solute": "Nb"}, "method": {"name": "r²SCAN supercell, relaxed in a fixed cell and corrected for its strain", "program": "dft", "known_error": "In pure non-magnetic metals, plain r²SCAN missed 22 measured heats of solution by 0.13 eV on average and up to 0.5, 32 changes of volume by 0.6 Å³ and up to 3.8, with transition metals' the worst, and 18 bindings with a vacancy by 0.07 eV and up to 0.2, and all three heats at saturation were 0.3 to 0.7 eV too high; no compound was checked."}, "notes": ["One atom of Nb took the place of one of Mg or Sb or Pd in a supercell of 64 atoms that repeats every 11.2 Å, and the atoms were relaxed in the fixed cell. Each of three unlike sites was calculated.", "The values leave out spin–orbit coupling."], "caution": "Some of these results are doubtful; see the notes after them.", "values": {"replaces": "Mg", "heat_of_solution_from_its_element_eV": 0.22, "chemical_potential_of_the_replaced_atom_for_that_heat_from_its_element_eV": -1.15, "heat_of_solution_at_saturation_eV": 0.59, "change_of_volume_Å3_per_solute_atom": 3.2}, "structure": {"cell": {"a": 6.49}, "sites": [["Mg", "4a", 0, 0, 0], ["Pd", "8c", 0.25, 0.25, 0.25], ["Sb", "4b", 0.5, 0.5, 0.5]], "relaxed_in": "r²SCAN", "starting_structure": "a calculated one from the Materials Cloud three-dimensional crystals database, as copied in the data set Massive Atomic Diversity"}, "ground_state": {"method": "r²SCAN", "program": "dft", "energy_above_hull_meV_per_atom": 31, "magnetic_order": "none"}, "notes_on_the_results": {"notes": ["Its heat of solution on Mg is 0.22 eV, counted from bcc Nb (space group Im-3m). By these energies the host lies above a mixture of other phases, and so can't grow in equilibrium. The conditions that those would set stand in for its growth, with a chemical potential, counted from the element at 0 K, of −1.15 eV for Mg. The heat would be 0.84 eV on Sb and 0.96 eV on Pd. At saturation the heat on Mg is 0.59 eV, with chemical potentials, counted from the elements at 0 K, of −0.37 eV for Nb and −1.15 eV for Mg, in equilibrium with solid PdSb from the Materials Project, solid Mg₂Pd₅Sb from Alexandria, solid MgPdSb from the Materials Project and solid Nb₅Sb₄ from the Materials Project. That heat depends on how stable solid Mg₂Pd₅Sb really is, for which only a predicted structure was used. The higher the heat at saturation, the less dissolves. The host lies 31 meV per atom above its competing phases of other formulas, and is taken as level with them for the chemical potentials, which is a convention: setting them by the host and some of those phases could move a heat by many times that much.", "With the Nb on Mg, relaxing moves the nearest atoms: 8 Pd by between 0.48 Å inwards and 0.49 Å outwards; 6 Sb by between 0.15 Å inwards and 0.02 Å outwards. The Nb ends 0.38 Å off the site, and as nearest neighbours has 8 Pd at 2.70 to 2.93 Å and 6 Sb at 2.88 to 3.50 Å. By the cell's stress and the host's bulk modulus, each atom of Nb would swell the crystal by 3.2 Å³, or 19% of a mean atom's volume. One Sb lies 7.3 Å away, about as far as the supercell reaches, yet its bond to one Mg, which is 4.6 Å from the defect, goes from 3.25 to 3.35 Å. So the distortion may be that of the defect and its copies together, and a lone one's may differ. The Nb has next to no moment.", "On Sb the Nb would change the volume by −0.2 Å³, and has 8 Pd at 2.64 Å and 6 Mg at 3.32 Å. On Pd it would change the volume by +5.4 Å³, and has 4 Sb at 2.75 Å, 4 Mg at 2.99 Å and 6 Pd at 3.20 Å.", "No site between the atoms was calculated. Each cell was relaxed again after the Nb had been pushed 0.3 Å off its place, so that no symmetry could hold it. That lowered the cell's energy by 0.11 eV for the lone Nb on Mg, and the results above are for that form. A lower form may still have been missed. Zero-point motion and the entropy of vibrations are left out."]}, "run_times": {"this_property": ["Choice of a supercell: 3 s on 16 vCPUs (AMD EPYC).", "r²SCAN single point, 3 runs (4 atoms, 2,000 k-points): 9 to 13 s each on 4 vCPUs (Intel Xeon), summing to 33 s.", "r²SCAN single point, 8 runs (64 atoms): from 19 s (3×3×3 k-mesh, spin-polarised) to 13 min (5×5×5 k-mesh) on 16 vCPUs, summing to 25 min.", "r²SCAN relaxation in a fixed cell, 10 runs (64 atoms, 3×3×3 k-mesh): from 17 s (4 steps) to 13 min (11 steps) on 16 vCPUs, summing to 27 min.", "Together these used 14 vCPU-hours.", "Its runs, timed or not, include those on the perfect crystal, but not any shared ones behind its elements' energies and its competing phases."]}}